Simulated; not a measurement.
{"formula": "Sr2Cu3SnGe4", "space_group": "P-4m2", "property": "relaxed structure and formation energy", "method": {"name": "r²SCAN", "program": "dft", "known_error": "On alloys and other crystals with few anions or none in our tests, it missed measured formation enthalpies by 0.05 eV per atom and volumes by 1.5% on average. Its competing phases and elements may have used any of our builds. Put on one zero, their energies agreed within 0.13 meV per atom in nine of ten, but about one magnetic run in fifty ended in another state."}, "notes": ["A learned potential took the relaxation's first steps, and DFT finished it. No distortion of lower symmetry was looked for, except any that an order of spins or orbitals brings, so the crystal may be unstable against one.", "The values with spin–orbit coupling rest on a further run, with no atom moved. All the others leave it out.", "The hull is built from a list of measured and predicted phases of these elements, in the same method. Most of those were relaxed by a learned potential and then loosely by DFT, which in a few left the potential's cell as it was.", "In our tests the cohesive energies of 22 transition metals missed by 0.4 eV per atom on average, and a compound carries its elements' errors in proportion.", "The states at the Fermi level are averaged over about 0.1 eV.", "A label such as Cu1 counts that element's sites, in the structure's order.", "The formation energy is relative to fcc Sr (ferromagnetic in r²SCAN, unlike the real metal; the moments lower that metal by about 8 meV per Sr atom), fcc Cu, grey Sn and diamond Ge.", "Our list of phases has no other structure of this formula, so none was compared.", "r²SCAN puts grey tin, the reference for Sn, about 0.1 eV per atom too far below white tin, the metal (against the real difference in Mehl et al., arXiv:2010.07168). So a metal's formation energy can be about 0.1 eV too high for each Sn atom, as our fit to measured intermetallics also finds, with a wide scatter. That changes its energy above the hull only where elemental Sn is a competing phase."], "structure": {"cell": {"a": 4.296, "c": 10.8}, "sites": [["Sr", "2g", 0, 0.5, 0.2646], ["Cu", "1a", 0, 0, 0], ["Cu", "2g", 0, 0.5, 0.6206], ["Sn", "1b", 0.5, 0.5, 0], ["Ge", "1c", 0.5, 0.5, 0.5], ["Ge", "1d", 0, 0, 0.5], ["Ge", "2g", 0, 0.5, 0.8473]], "relaxed_in": "r²SCAN", "before_relaxation": {"source": "a calculated one from the Alexandria database", "space_group": "P-4m2", "cell": {"a": 4.349, "c": 10.883}, "sites": [["Sr", "2g", 0, 0.5, 0.2638], ["Cu", "1a", 0, 0, 0], ["Cu", "2g", 0, 0.5, 0.6207], ["Sn", "1b", 0.5, 0.5, 0], ["Ge", "1c", 0.5, 0.5, 0.5], ["Ge", "1d", 0, 0, 0.5], ["Ge", "2g", 0, 0.5, 0.8472]]}}, "values": {"formation_energy_eV_per_atom": -0.326, "energy_above_hull_meV_per_atom": 67, "cohesive_energy_eV_per_atom": 3.73, "band_gap_eV": 0.0, "states_at_fermi_level_per_eV_per_atom": 0.35, "unenhanced_sommerfeld_coefficient_mJ_per_K2_per_mol_of_atoms": 0.83, "density_g_per_cm3": 6.46, "volume_Å3_per_atom": 19.93, "magnetic_order": "none", "formation_energy_with_spin_orbit_eV_per_atom": -0.325, "band_gap_with_spin_orbit_eV": 0.0, "states_at_fermi_level_with_spin_orbit_per_eV_per_atom": 0.35, "dimensions_of_bonding": 3, "is_polar": false, "nearest_neighbours_Å": {"Cu–Ge": 2.45, "Sn–Ge": 2.71, "Sr–Ge": 3.27}, "neighbours": {"Sr": "8 Ge (4 at 3.27 and 4 at 3.33 Å), 6 Cu (4 at 3.28 and 2 at 3.57 Å) and 2 Sn at 3.57 Å", "Cu1": "4 Ge at 2.71 Å, 4 Sn at 3.04 Å and 4 Sr at 3.57 Å", "Cu2": "5 Ge (1 at 2.45 and 4 at 2.51 Å) and 4 Sr at 3.28 Å", "Sn": "4 Ge at 2.71 Å, 4 Cu at 3.04 Å and 4 Sr at 3.57 Å", "Ge1 and Ge2": "4 Cu at 2.51 Å, 4 Ge at 3.04 Å and 4 Sr at 3.33 Å [distorted cuboctahedron]", "Ge3": "3 Cu (1 at 2.45 and 2 at 2.71 Å), 2 Sn at 2.71 Å and 4 Sr at 3.27 Å"}, "lowest_mixture_of_other_formulas": [{"formula": "SrCu2Ge2", "space_group": "I4/mmm", "share_of_atoms": 0.75, "formation_energy_eV_per_atom": -0.403, "structure_is_from": "the Materials Project"}, {"formula": "SrSn2", "space_group": "P6_3mc", "share_of_atoms": 0.15, "formation_energy_eV_per_atom": -0.604, "structure_is_by_analogy": true}, {"formula": "Ge", "share_of_atoms": 0.1}], "energy_above_that_mixture_meV_per_atom": 67}, "notes_on_the_results": {"notes": ["No lower state came from starting with parallel spins."]}, "run_times": {"relaxation_and_ground_state": ["The learned potential PET-MAD, first guess at the structure, which DFT may not use (10 atoms): 10 s on 4 vCPUs (AMD EPYC).", "r²SCAN single point, 5 runs (10 atoms): from 15 s (64 k-points, spin-polarised) to 30 s (192 k-points, spin-polarised, light settings) on 4 vCPUs (AMD EPYC), summing to 1.9 min.", "r²SCAN relaxation, 2 runs (10 atoms): 10 s (196 k-points, 5 steps) and 16 s (432 k-points, 4 steps) on 16 vCPUs (AMD EPYC).", "r²SCAN single point with band energies (10 atoms, 256 k-points, bands at 121 k-points): 13 s on 16 vCPUs (AMD EPYC).", "r²SCAN single point with density of states (10 atoms, 147 k-points, 1,176-point k-mesh for the density of states): 14 s on 16 vCPUs (AMD EPYC).", "r²SCAN+SOC single point with density of states (10 atoms, 147 k-points, 1,176-point k-mesh for the density of states): 40 s on 16 vCPUs (AMD EPYC).", "Together these used 33 vCPU-minutes."]}}